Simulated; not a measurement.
{"material": "P4/nmm ZrSiS(001) on Pm-3m BaNbO₃(100)", "family": "joints between two conductors", "design": {"substrate": "BaNbO3", "film": "ZrSiS", "fit": 1}, "method": "One abrupt interface between two stoichiometric slabs in vacuum, at 0 K, with the film strained to the substrate. Indices are on the axes of each space group's standard setting. Each crystal was relaxed beforehand in r²SCAN+rVV10 in VASP. The learned potential PET-MAD ranked its faces and endings, and with D3 chose the arrangement, and but for magnetic metals and some other magnets set the film's thinning and inner displacements and each slab's far face, which DFT holds as they are. r²SCAN+rVV10 in our DFT code (PAW, 480 eV, dipole correction) relaxed up to 6 Å on each side of the interface, and the same atoms of each slab alone, for up to three pairs of endings. The values are those of the pair with the highest work of separation less the cost of its two cuts, which is the potential's less what the bare slabs gain in DFT.", "check_against_measurements": {"summary": "The works were compared with published values for 30 pairs. The 6 pairs of solid elements, whose values rest on estimated surface energies, were 0.27 J/m² off (root mean square), but the 24 of a metal on a carbide, nitride or boride, mostly measured as liquid drops and then raised by 28% (the median by which the solid metals' calculated surface energies exceed their liquids' measured surface tensions), were 1.3 J/m² too high on average, and their differences hardly beat predicting none (1.15 against 1.26 J/m²). The work functions of 41 faces, nearly all of elements, were 0.31 eV off, and 0.11 eV too low on average. Works between other compounds, and the distance, are unchecked. About a fifth of the library was added after this comparison: most of its magnets, ordered alloys and semimetals, every crystal of over 24 atoms, and those with Pr, Nd or a noble gas.", "properties": {"work of separation": {"bar": "missed, with an error in a change of 1.18 J/m², against a bar of 0.45 and 1.44 for predicting no change", "least_change_taken_as_resolved": "1.45 J/m²"}, "contact potential": {"bar": "missed, with an error in a change of 0.41 eV, against a bar of 0.30 and 0.82 for predicting no change", "least_change_taken_as_resolved": "0.45 eV"}}}, "warnings": ["BaNbO₃ is taken to have no magnetic order, and so has no spin here, whether or not r²SCAN would give it a moment.", "Nothing tests how far the two crystals would react in time, or whether this interface could be grown. Other faces, endings or oxygen contents can give very different values."], "caution": "Some of these results are doubtful; see the notes after them.", "substrate": {"formula": "BaNbO3", "space_group": "Pm-3m", "lattice_lengths_A": [4.087, 4.087, 4.087], "face": "(100)", "cells_in_the_ending": 1, "outer_planes_before_relaxing": "BaO, NbO₂ at 2.0 Å", "on_the_relaxed_bare_face": "each element's outermost atom lies at a depth of 0.0 Å for O, 0.1 Å for Ba and 2.0 Å for Nb", "bare_work_function_eV": 2.15}, "film": {"formula": "ZrSiS", "space_group": "P4/nmm", "lattice_lengths_A": [3.544, 3.544, 8.116], "face": "(001)", "cells_in_the_ending": 1, "outer_planes_before_relaxing": "S, Zr at 0.9 Å", "on_the_relaxed_bare_face": "each element's outermost atom lies at a depth of 0.0 Å for S, 0.9 Å for Zr and 3.1 Å for Si", "note": "The lattice lengths are the unstrained crystal's, and the bare levels the strained film's.", "bare_work_function_eV": 4.9}, "fit": "5 cells of ZrSiS(001) on 4 of BaNbO₃(100), with [2-10] along [010], in 66.8 Å² and 120 atoms; the film is strained by +3.1% and +3.1% in the plane and −1.8% along its normal", "values": {"work_of_separation_J_per_m2": 1.25, "shortest_distance_across_A": 3.09, "contact_potential_eV": 2.75}, "standard_errors": {}, "definitions": {"work_of_separation_J_per_m2": "The energy to part the interface into two relaxed slabs, with the film still strained.", "shortest_distance_across_A": "The shortest distance between an atom of the substrate and one of the film.", "contact_potential_eV": "The film's work function less the substrate's, on the bare faces that join."}, "search": ["the learned potential PET-MAD, with D3's dispersion, relaxed 32 placings of 2 pairs of endings, and has a work of separation of 1.35 J/m² for this one", "BaNbO₃ ends, before relaxing and in one cell of its face, in BaO, NbO₂ at 2.0 Å", "ZrSiS ends, before relaxing and in one cell of its face, in S, Zr at 0.9 Å"], "other_endings": ["in the same DFT with BaNbO₃ ending in NbO₂, BaO at 2.0 Å, which ranks 0.18 J/m² behind: contact potential +2.46 eV and work of separation 1.07 J/m², with a bare work function of 2.44 eV for BaNbO₃ and S–Nb nearest across (its joined cell's furthest atom, of S, moved 0.23 Å)"], "bonding": "shortest distance across 3.09 Å (S–Ba, the film's atom first); contacts within 1.17 times their covalent radii and 0.7 Å of both atoms' shortest: S–Ba 7.5 per nm² at 3.09–3.38 Å, Zr–Ba 1.5 per nm² at 3.89 Å", "structure": {"cell_A": [[8.174, 0.0, 0.0], [0.0, 8.174, 0.0], [0.0, 0.0, 40.32]], "symbols": "Nb O O Ba O Nb O O Ba O Nb O O Ba O Nb O O Ba O Nb O O Ba O Nb O O Ba O Nb O O Ba O Nb O O Ba O Nb O O Ba O Nb O O Ba O Nb O O Ba O Nb O O Ba O S Zr Si Si Zr S S Zr Si Si Zr S S Zr Si Si Zr S S Zr Si Si Zr S S Zr Si Si Zr S S Zr Si Si Zr S S Zr Si Si Zr S S Zr Si Si Zr S S Zr Si Si Zr S S Zr Si Si Zr S", "substrate_atoms": 60, "positions_from_the_learned_potential_A": [[2.04, 2.04, 6.62], [0.0, 2.04, 6.55], [2.04, 8.17, 6.55], [8.17, 8.17, 8.51], [2.05, 2.04, 8.56], [2.05, 2.04, 10.62], [0.0, 2.04, 10.61], [2.05, 8.17, 10.61], [8.17, 8.17, 12.66], [2.04, 2.05, 12.65], [2.04, 2.06, 14.75], [8.16, 2.05, 14.68], [2.04, 0.02, 14.68], [0.01, 0.0, 16.73], [1.98, 2.09, 16.65], [2.04, 6.13, 6.62], [0.0, 6.13, 6.55], [2.04, 4.09, 6.55], [8.17, 4.09, 8.51], [2.05, 6.13, 8.56], [2.05, 6.13, 10.62], [0.0, 6.13, 10.61], [2.05, 4.09, 10.61], [8.17, 4.09, 12.67], [2.05, 6.14, 12.65], [2.06, 6.13, 14.74], [0.01, 6.13, 14.68], [2.05, 4.1, 14.69], [0.0, 4.09, 16.94], [2.08, 6.18, 16.65], [6.13, 2.04, 6.62], [4.09, 2.04, 6.55], [6.13, 8.17, 6.55], [4.09, 8.17, 8.51], [6.13, 2.04, 8.56], [6.13, 2.04, 10.62], [4.09, 2.04, 10.61], [6.13, 8.17, 10.61], [4.08, 8.17, 12.67], [6.12, 2.04, 12.65], [6.11, 2.05, 14.75], [4.07, 2.05, 14.69], [6.13, 8.16, 14.68], [4.11, 8.17, 16.95], [6.09, 1.98, 16.65], [6.13, 6.13, 6.62], [4.09, 6.13, 6.55], [6.13, 4.09, 6.55], [4.09, 4.09, 8.51], [6.13, 6.13, 8.56], [6.13, 6.13, 10.62], [4.09, 6.13, 10.61], [6.13, 4.09, 10.61], [4.08, 4.08, 12.68], [6.14, 6.12, 12.65], [6.13, 6.12, 14.75], [4.1, 6.13, 14.69], [6.12, 4.08, 14.7], [4.08, 4.09, 17.02], [6.18, 6.1, 16.65], [7.36, 5.71, 33.77], [1.64, 4.89, 32.87], [0.82, 6.53, 30.73], [0.0, 4.07, 30.74], [7.36, 5.71, 28.6], [1.64, 4.89, 27.75], [7.36, 5.71, 25.81], [1.64, 4.89, 24.96], [0.82, 6.52, 22.82], [0.0, 4.08, 22.82], [7.35, 5.71, 20.71], [1.64, 4.84, 19.67], [0.82, 2.44, 33.77], [3.27, 1.62, 32.87], [2.45, 3.26, 30.73], [1.64, 0.8, 30.74], [0.82, 2.44, 28.6], [3.27, 1.62, 27.75], [0.82, 2.44, 25.81], [3.27, 1.62, 24.96], [2.45, 3.25, 22.83], [1.64, 0.81, 22.82], [0.83, 2.44, 20.71], [3.33, 1.62, 19.67], [4.09, 4.08, 33.77], [6.54, 3.26, 32.87], [5.72, 4.89, 30.73], [4.91, 2.44, 30.74], [4.09, 4.07, 28.6], [6.54, 3.26, 27.75], [4.09, 4.07, 25.81], [6.54, 3.26, 24.96], [5.72, 4.9, 22.83], [4.91, 2.44, 22.83], [4.09, 4.08, 20.75], [6.54, 3.32, 19.68], [5.72, 0.81, 33.77], [0.0, 8.16, 32.87], [7.36, 1.62, 30.73], [6.54, 7.34, 30.74], [5.72, 0.8, 28.6], [0.0, 8.16, 27.75], [5.72, 0.8, 25.81], [0.0, 8.16, 24.96], [7.36, 1.63, 22.82], [6.54, 7.35, 22.82], [5.73, 0.82, 20.71], [0.0, 8.16, 19.78], [2.45, 7.35, 33.77], [4.91, 6.53, 32.87], [4.09, 8.16, 30.73], [3.27, 5.71, 30.74], [2.45, 7.34, 28.6], [4.91, 6.53, 27.75], [2.45, 7.34, 25.81], [4.91, 6.53, 24.96], [4.09, 8.16, 22.82], [3.27, 5.71, 22.83], [2.45, 7.34, 20.71], [4.85, 6.53, 19.67]], "relaxed_positions_A": [[2.04, 2.04, 6.62], [0.0, 2.04, 6.55], [2.04, 8.17, 6.55], [8.17, 8.17, 8.51], [2.05, 2.04, 8.56], [2.05, 2.04, 10.62], [0.0, 2.04, 10.61], [2.05, 8.17, 10.61], [8.18, 8.17, 12.67], [2.04, 2.05, 12.68], [2.05, 2.05, 14.74], [8.16, 2.05, 14.69], [2.05, 0.01, 14.69], [0.0, 0.0, 16.7], [1.99, 2.07, 16.64], [2.04, 6.13, 6.62], [0.0, 6.13, 6.55], [2.04, 4.09, 6.55], [8.17, 4.09, 8.51], [2.05, 6.13, 8.56], [2.05, 6.13, 10.62], [0.0, 6.13, 10.61], [2.05, 4.09, 10.61], [8.18, 4.09, 12.67], [2.06, 6.13, 12.68], [2.06, 6.13, 14.74], [0.01, 6.12, 14.69], [2.05, 4.1, 14.7], [0.0, 4.09, 16.85], [2.07, 6.18, 16.64], [6.13, 2.04, 6.62], [4.09, 2.04, 6.55], [6.13, 8.17, 6.55], [4.09, 8.17, 8.51], [6.13, 2.04, 8.56], [6.13, 2.04, 10.62], [4.09, 2.04, 10.61], [6.13, 8.17, 10.61], [4.09, 8.17, 12.67], [6.12, 2.04, 12.68], [6.12, 2.04, 14.74], [4.08, 2.05, 14.71], [6.13, 8.16, 14.68], [4.09, 8.17, 16.85], [6.1, 1.99, 16.64], [6.13, 6.13, 6.62], [4.09, 6.13, 6.55], [6.13, 4.09, 6.55], [4.09, 4.09, 8.51], [6.13, 6.13, 8.56], [6.13, 6.13, 10.62], [4.09, 6.13, 10.61], [6.13, 4.09, 10.61], [4.09, 4.09, 12.67], [6.14, 6.12, 12.68], [6.13, 6.12, 14.74], [4.1, 6.12, 14.7], [6.12, 4.08, 14.71], [4.09, 4.09, 16.9], [6.18, 6.1, 16.64], [7.36, 5.71, 33.84], [1.64, 4.9, 32.95], [0.82, 6.53, 30.81], [0.0, 4.07, 30.81], [7.36, 5.71, 28.67], [1.63, 4.89, 27.83], [7.36, 5.71, 25.88], [1.64, 4.89, 25.04], [0.82, 6.52, 22.87], [0.0, 4.08, 22.87], [7.35, 5.71, 20.77], [1.63, 4.83, 19.71], [0.82, 2.44, 33.84], [3.27, 1.63, 32.95], [2.45, 3.26, 30.81], [1.64, 0.81, 30.81], [0.82, 2.44, 28.67], [3.27, 1.62, 27.83], [0.82, 2.44, 25.88], [3.27, 1.62, 25.04], [2.45, 3.25, 22.88], [1.64, 0.8, 22.87], [0.83, 2.44, 20.77], [3.34, 1.62, 19.71], [4.09, 4.08, 33.84], [6.54, 3.26, 32.95], [5.72, 4.89, 30.81], [4.9, 2.44, 30.81], [4.09, 4.07, 28.67], [6.54, 3.26, 27.83], [4.09, 4.08, 25.88], [6.54, 3.26, 25.04], [5.72, 4.9, 22.88], [4.91, 2.44, 22.88], [4.09, 4.08, 20.79], [6.54, 3.33, 19.71], [5.72, 0.81, 33.84], [0.0, 8.17, 32.95], [7.36, 1.62, 30.81], [6.54, 7.34, 30.81], [5.72, 0.8, 28.67], [0.0, 8.16, 27.83], [5.72, 0.81, 25.88], [0.0, 8.16, 25.04], [7.36, 1.63, 22.87], [6.53, 7.35, 22.87], [5.72, 0.82, 20.77], [0.0, 8.16, 19.8], [2.45, 7.35, 33.84], [4.91, 6.53, 32.95], [4.09, 8.16, 30.81], [3.27, 5.71, 30.81], [2.45, 7.34, 28.67], [4.9, 6.53, 27.83], [2.45, 7.34, 25.88], [4.91, 6.53, 25.04], [4.09, 8.16, 22.87], [3.26, 5.71, 22.88], [2.46, 7.33, 20.77], [4.84, 6.53, 19.71]], "largest_force_eV_per_A": 0.017}, "notes_on_the_results": {"warnings": ["ZrSiS has few states at its Fermi level, which its faces, strain or doping can therefore move, and it's calculated without spin–orbit coupling."]}, "run_times": ["structure search with the learned potential PET-MAD and D3 (120 atoms): 227 s on 16 vCPUs (AMD EPYC).", "r²SCAN+rVV10 relaxation of a slab in our DFT code, 2 runs (60 to 120 atoms): 30 to 184 s each on 16 vCPUs (AMD EPYC, Intel Xeon).", "r²SCAN+rVV10 single point of a slab in our DFT code (120 atoms): 335 s on 60 vCPUs (Intel Xeon).", "r²SCAN+rVV10 relaxation of a slab in our DFT code, 3 runs (60 to 120 atoms): 151 to 4,452 s each on 16 vCPUs (AMD EPYC, Intel Xeon).", "r²SCAN+rVV10 single point of a slab in our DFT code, 2 runs (60 atoms): 547 to 641 s each on 16 vCPUs (Intel Xeon).", "r²SCAN+rVV10 single point of a slab in our DFT code (60 atoms): 161 s on 16 vCPUs (Intel Xeon).", "r²SCAN+rVV10 single point of a slab in our DFT code (120 atoms): 868 s on 60 vCPUs (AMD EPYC)."]}